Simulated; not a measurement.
{"formula": "Ag3PO4", "space_group": "Pmn2_1", "property": "orbital make-up of the electronic states", "method": {"name": "r²SCAN, with Löwdin's projections of the states", "program": "our DFT code", "known_error": "In our tests on 61 crystals, our DFT code and VASP agreed within 0.05 eV on a centre and 1 point on a share nine times in ten, but another choice of orbitals often changes a share by 10 to 60% of itself, and typically moves a centre by 0.1 eV, or by 0.3 for an early metal's d and 0.7 for a metal's p."}, "notes": ["Our DFT code projects the states on free atoms' orbitals, made orthogonal by Löwdin's method, and our own script averages over energy, so counts and shares are approximate.", "A shell's centre is the mean energy of the middle 80% of its filled states, over all its element's atoms, and its marks are the means around their 10% and 90% points. Its count includes its share of the bonds, so a formally empty shell has one too.", "What a shell has below the lowest energy that is counted, as in the 2s bands of N, O and F, is left out, so its count can be short.", "Energies are from the valence-band top, and states are counted down to −12 eV. A shell may have gaps between its marks, so its centre is a mean and needn't be a level. Weight in a distant band can pull a mark far out, and the centre too.", "The shares of the highest filled and the lowest empty state are means over any states that are degenerate with them. Those within 0.3 eV can differ, since a flatter band nearby can outweigh that state.", "The remaining notes are on the crystal's structure and ground state.", "r²SCAN puts Cu's and Ag's filled d levels too high, so such a compound's gap is typically 0.8 to 1.5 eV too narrow, and can close."], "caution": "Some of these results are doubtful; see the notes after them.", "structure": {"cell": {"a": 6.976, "b": 5.809, "c": 5.454}, "sites": [["Ag", "2a", 0, 0.1972, 0], ["Ag", "4b", 0.2304, 0.615, 0.0356], ["P", "2a", 0, 0.8699, 0.5082], ["O", "2a", 0, 0.1296, 0.5685], ["O", "2a", 0, 0.8379, 0.2267], ["O", "4b", 0.1802, 0.7562, 0.6219]], "relaxed_in": "r²SCAN", "starting_structure": "a calculated one from the Alexandria database"}, "values": {"filled_shells": {"Ag 4d": {"electrons_per_atom": 9.9, "centre_eV": -2.05, "lower_mark_eV": -3.8, "upper_mark_eV": -0.8}, "P 3p": {"electrons_per_atom": 1.1, "centre_eV": -6.0, "lower_mark_eV": -6.7, "upper_mark_eV": -2.3}, "O 2p": {"electrons_per_atom": 5.1, "centre_eV": -3.88, "lower_mark_eV": -7.0, "upper_mark_eV": -0.7}}, "shares_within_0.3_eV_of_the_valence_band_top_percent": {"O 2p": 49, "Ag 4d": 49, "the rest": 2}, "shares_within_0.3_eV_of_the_conduction_band_bottom_percent": {"Ag 4d": 12, "O 2p": 9, "the rest": 78}, "shares_of_the_highest_filled_state_percent": {"O 2p": 51, "Ag 4d": 47, "the rest": 1}, "shares_of_the_lowest_empty_state_percent": {"Ag 4d": 14, "O 2p": 6, "the rest": 80}}, "ground_state": {"method": "r²SCAN", "program": "our DFT code", "energy_above_hull_meV_per_atom": 24, "magnetic_order": "none"}, "notes_on_the_results": {"notes": ["The rest of the states lies in shells that aren't named, such as most elements' outer s, or in no orbital, as between the atoms. At the conduction-band bottom it is so large that the named shells are a poor description. Most metals' empty p shells aren't projected on, so their neighbours' counts and shares take in part of that weight.", "The remaining notes are on the crystal's structure and ground state.", "The crystal lies 24 meV per atom above another structure of this formula, one built by analogy with a form of Ag₃VO₄, in space group C2/c.", "Another structure of this formula, a measured one (COD 1007043) in space group P-43n, lies 12 meV per atom below the crystal."]}, "run_times": {"this_property": ["Our DFT code, r²SCAN single point with density of states (16 atoms, 150 k-points, 800-point k-mesh for the density of states): 46 s on 16 vCPUs (AMD EPYC)."]}}